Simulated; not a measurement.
{"formula": "In2SiS3", "space_group": "P-1", "property": "surface energy and band edges", "of": {"face": "(1 0 0)", "termination": "In, with S at 0.66 Å beneath it as cut"}, "method": {"name": "r²SCAN+rVV10 on a slab, with HSE06 for the band edges that are marked so", "program": "dft", "known_error": "In our tests on ten faces, ionisation energies were on average 0.4 eV off in HSE06 and 0.8 in r²SCAN, and up to 1.1 and 1.7 too low (MgO), and seven faces' affinities 0.3 and 0.4 eV off on average, and up to 0.9 and 1.2; the surface energy is untested."}, "notes": ["Layers, chains or molecules can stay where the learned potential left them, with forces under the limit, so the outer atoms' moves are unsure.", "The cut parts a slightly buckled plane of atoms, and a face that ends in the whole plane can have very different values.", "The slab is bare and stoichiometric. A learned potential (PET-OMat) chose its cut and starting positions, from which r²SCAN+rVV10 relaxed it, with its middle held. A reconstruction may have been missed.", "The remaining notes are on the crystal's structure and ground state.", "The gap in r²SCAN+rVV10 is typically 20 to 30% too narrow, by our tests."], "caution": "Some of these results are doubtful; see the notes after them.", "values": {"surface_energy_J_per_m2": 0.25, "ionisation_energy_eV": 4.95, "electron_affinity_eV": 3.46, "ionisation_energy_hse06_eV": 5.04, "electron_affinity_hse06_eV": 3.24, "gap_at_face_eV": 1.49, "tensile_surface_stress_averaged_over_directions_N_per_m": 0.3, "outer_atoms_move_out_from_slab_middle_A": {"In": -0.58}}, "structure": {"cell": {"a": 6.272, "b": 6.607, "c": 8.201, "alpha": 113.68, "beta": 93.75, "gamma": 101.52}, "sites": [["In", "2i", -0.0137, 0.1159, 0.3459], ["In", "2i", 0.2857, 0.738, 0.097], ["Si", "2i", 0.4506, 0.5716, 0.6821], ["S", "2i", 0.1219, 0.517, 0.724], ["S", "2i", 0.3246, 0.2708, 0.0784], ["S", "2i", 0.4984, 0.7499, 0.5097]], "relaxed_in": "r²SCAN+rVV10", "starting_structure": "a calculated one from the Alexandria database", "slab": {"atoms": 36, "thickness_A": 18.2, "surface_cell": {"a": 6.61, "b": 8.2, "gamma": 113.7}}}, "ground_state": {"method": "r²SCAN+rVV10", "program": "dft", "energy_above_hull_meV_per_atom": 90, "magnetic_order": "none"}, "notes_on_the_results": {"notes": ["Relaxing forms new In–In bonds of 3.12 Å in place of severed ones.", "It moves In atoms by up to 2.0 Å, so the values are of a face that has rearranged, and may no longer end as it was cut.", "The cut breaks 8.1 In–S (3.09 to 3.19 Å) bonds per nm², besides 6.0 In–In (3.45 to 3.49 Å) and 4.0 In–S (3.45 Å) contacts, for the two new faces together.", "Another cut of this face gives 0.26 J/m².", "The remaining notes are on the crystal's structure and ground state.", "Another structure of this formula, one built by analogy with a form of Tl₂SiS₃, in space group P-1 too but with its atoms arranged differently, lies 6 meV per atom below the crystal."]}, "run_times": {"this_property": ["The learned potential PET-OMat, first guess at the structure, which DFT may not use (12 atoms): 16 s on 4 vCPUs (Intel Xeon).", "The learned potential PET-OMat, screening and relaxations of candidate slabs, 3 runs (at most 128 atoms): from 51 s (1 face) to 8.7 min (14 faces) on 16 vCPUs (AMD EPYC), summing to 11 min.", "r²SCAN+rVV10 relaxation in a fixed cell, 2 runs (24 atoms, 6 k-points, cell with vacuum): 49 s (5 steps) and 3.7 min (8 steps) on 4 vCPUs.", "r²SCAN+rVV10 relaxation in a fixed cell, 6 runs (6 k-points, cell with vacuum): from 16 s (24 atoms, 8 steps) to 49 s (36 atoms, 7 steps) on 16 vCPUs, summing to 2.9 min.", "r²SCAN+rVV10 single point, 10 runs: from 9 s (12 atoms, 60 k-points) to 53 s (24 atoms, 12 k-points, cell with vacuum) on 4 vCPUs, summing to 4.4 min.", "r²SCAN+rVV10 single point, 5 runs (12 k-points, cell with vacuum): from 22 s to 40 s (both of those: 36 atoms) on 16 vCPUs (Intel Xeon), summing to 2.5 min.", "r²SCAN+rVV10 single point with band energies, 5 runs: from 14 s (12 atoms, 60 k-points, bands at 1 k-point) to 46 s (36 atoms, 12 k-points, bands at 20 k-points, cell with vacuum) on 16 vCPUs, summing to 2.7 min.", "r²SCAN+rVV10 single point with band energies (12 atoms, 30 k-points, bands at 1 k-point): 13 s on 4 vCPUs (Intel Xeon).", "HSE06 single point with band energies (12 atoms, 60 k-points, bands at 7 k-points): 17 s on 32 vCPUs (AMD EPYC).", "HSE06 single point, 4 runs (24 atoms, 4 k-points, cell with vacuum): 15 to 41 s each on 16 vCPUs, summing to 1.9 min.", "Together these used 6.5 vCPU-hours.", "These runs were for 4 cuts of its faces together."]}}